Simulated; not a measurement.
{"formula": "K2Na2CeO4", "space_group": "C2/m", "property": "Bader charges", "method": {"name": "r²SCAN, with Bader's analysis of the density", "program": "our DFT code", "known_error": "In our tests on over 100 crystals, our DFT code's and VASP's mean charges of an element differed by 0.01 e in the median, and by about 0.3 e at most, in perchlorates, where our DFT code's match a calculation with all the electrons."}, "notes": ["A Bader charge is not an oxidation state: in a salt it's usually smaller, and in an alloy it also counts how the atoms share the space.", "Our own script averages the atoms' charges, and gives any maximum of the density on a bond between two like atoms of a non-metal or metalloid to those atoms.", "The remaining notes are on the crystal's structure and ground state.", "The gap in r²SCAN is typically 20 to 30% too narrow, by our tests."], "structure": {"cell": {"a": 12.542, "b": 3.656, "c": 8.759, "beta": 127.1}, "sites": [["K", "4i", 0.1822, 0, 0.7928], ["Na", "4i", 0.3536, 0, 0.6153], ["Ce", "2a", 0, 0, 0], ["O", "4i", 0.198, 0, 0.2833], ["O", "4i", 0.4375, 0, 0.0997]], "relaxed_in": "r²SCAN", "starting_structure": "a calculated one from the Alexandria database"}, "values": {"mean_charges_e": {"K": 0.8, "Na": 0.84, "Ce": 2.25, "O": -1.38}, "mean_basin_volumes_Å3": {"K": 20.7, "Na": 9.4, "Ce": 16.6, "O": 19.0}}, "ground_state": {"method": "r²SCAN", "program": "our DFT code", "energy_above_hull_meV_per_atom": 8, "magnetic_order": "none"}, "notes_on_the_results": {"notes": ["The basins leave out 5% of the cell, where the density is under 0.001 electrons per bohr³."]}, "run_times": {"this_property": ["Our DFT code, r²SCAN single point with Bader charges (9 atoms, 240 k-points): 37 s on 4 vCPUs (Intel Xeon)."]}}